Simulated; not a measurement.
{"formula": "V12GaAl3", "space_group": "Pmmm", "property": "relaxed structure and formation energy", "method": {"name": "r²SCAN", "program": "dft", "known_error": "On magnetic metals in our tests, it missed measured formation enthalpies by 0.08 eV per atom and volumes by 2% on average. Its competing phases and elements may have used any of our builds. Put on one zero, their energies agreed within 0.13 meV per atom in nine of ten, but about one magnetic run in fifty ended in another state."}, "notes": ["A learned potential took the relaxation's first steps, and DFT finished it. No distortion of lower symmetry was looked for, except any that an order of spins or orbitals brings, so the crystal may be unstable against one.", "The hull is built from a list of measured and predicted phases of these elements, in the same method. Most of those were relaxed by a learned potential and then loosely by DFT, which in a few left the potential's cell as it was.", "In our tests the cohesive energies of 22 transition metals missed by 0.4 eV per atom on average, and a compound carries its elements' errors in proportion.", "The states at the Fermi level are averaged over about 0.1 eV.", "A label such as V1 counts that element's sites, in the structure's order.", "The formation energy is relative to bcc V, α-Ga and fcc Al.", "Our list of phases has no other structure of this formula, so none was compared.", "r²SCAN can give a metal moments that are too large, or that the real one lacks, and can choose the wrong order."], "caution": "Some of these results are doubtful; see the notes after them.", "structure": {"cell": {"a": 4.816, "b": 4.805, "c": 9.579}, "sites": [["V", "2i", 0.2505, 0, 0], ["V", "2j", 0.2534, 0, 0.5], ["V", "2r", 0, 0.5, 0.1242], ["V", "2r", 0, 0.5, 0.3723], ["V", "4v", 0.5, 0.2477, 0.2501], ["Ga", "1f", 0.5, 0.5, 0], ["Al", "1h", 0.5, 0.5, 0.5], ["Al", "2q", 0, 0, 0.25]], "relaxed_in": "r²SCAN", "before_relaxation": {"source": "a calculated one from the Alexandria database", "space_group": "Pmmm", "cell": {"a": 4.788, "b": 4.87, "c": 9.471}, "sites": [["V", "2i", 0.2575, 0, 0], ["V", "2j", 0.2617, 0, 0.5], ["V", "2r", 0, 0.5, 0.1278], ["V", "2r", 0, 0.5, 0.3703], ["V", "4v", 0.5, 0.2444, 0.2504], ["Ga", "1f", 0.5, 0.5, 0], ["Al", "1h", 0.5, 0.5, 0.5], ["Al", "2q", 0, 0, 0.25]]}}, "values": {"formation_energy_eV_per_atom": -0.195, "energy_above_hull_meV_per_atom": 83, "cohesive_energy_eV_per_atom": 4.55, "band_gap_eV": 0.0, "states_at_fermi_level_per_eV_per_atom": 1.1, "unenhanced_sommerfeld_coefficient_mJ_per_K2_per_mol_of_atoms": 2.59, "density_g_per_cm3": 5.71, "volume_Å3_per_atom": 13.85, "magnetic_order": "antiferromagnetic", "kind_of_order_is_decided_in_this_method": true, "net_moment_μB_per_formula_unit": 0.0, "dimensions_of_bonding": 3, "is_polar": false, "nearest_neighbours_Å": {"V–V": 2.38, "V–Al": 2.67, "V–Ga": 2.68}, "neighbours": {"V1 and V3": "10 V (2 at 2.38 to 2.41 and 8 at 2.93 to 2.95 Å), 2 Al at 2.68 to 2.69 Å and 2 Ga at 2.69 Å", "V2 and V4": "10 V (2 at 2.38 to 2.45 and 8 at 2.93 to 2.96 Å) and 4 Al at 2.67 to 2.70 Å", "V5": "10 V (2 at 2.38 to 2.42 and 8 at 2.93 to 2.95 Å), 3 Al (1 at 2.68 and 2 at 2.69 Å) and 1 Ga at 2.68 Å", "Ga": "12 V (4 at 2.68 and 8 at 2.69 Å) [icosahedron]", "Al1 and Al2": "12 V at 2.67 to 2.70 Å [icosahedron]"}, "lowest_mixture_of_other_formulas": [{"formula": "V3Al", "space_group": "Fm-3m", "share_of_atoms": 0.75, "formation_energy_eV_per_atom": -0.278, "structure_is_from": "our own calculations"}, {"formula": "V3Ga", "space_group": "Fm-3m", "share_of_atoms": 0.25, "formation_energy_eV_per_atom": -0.278, "structure_is_from": "our own calculations"}], "energy_above_that_mixture_meV_per_atom": 83}, "notes_on_the_results": {"notes": ["The relaxed crystal is itself among the listed phases, one from Alexandria.", "In its magnetic order, a distortion shifts atoms by up to 0.04 Å, which is averaged out in the structure that is given."]}, "run_times": {"relaxation_and_ground_state": ["The learned potential PET-OMat, first guess at the structure, which DFT may not use (16 atoms): 10 s on 4 vCPUs (AMD EPYC).", "r²SCAN single point, 4 runs (16 atoms): from 13 s (144 k-points, light settings) to 23 s (48 k-points, spin-polarised) on 4 vCPUs (AMD EPYC), summing to 70 s.", "r²SCAN single point, 72 runs: from 6 s (16 atoms, 144 k-points, spin-polarised, light settings) to 90 s (32 atoms, 240 k-points, spin-polarised) on 16 vCPUs (AMD EPYC), summing to 34 min.", "r²SCAN relaxation, 6 runs: from 22 s (16 atoms, 180 k-points, 7 steps) to 1.8 min (32 atoms, 108 k-points, spin-polarised, 8 steps) on 16 vCPUs (AMD EPYC), summing to 7.2 min.", "r²SCAN single point with band energies (32 atoms, 240 k-points, bands at 120 k-points, spin-polarised): 3.1 min on 16 vCPUs (AMD EPYC).", "Together these used 12 vCPU-hours."]}}